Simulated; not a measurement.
{"series": "Mo adatoms on Mo(110), with a solute in a quarter of its top layer", "what_changes": "the solute", "about": "These values are gathered from the members' own records, and the series may have further members that aren't given here. A pair of members is compared in the methods that have both. The methods disagree on it if two put it in opposite orders, each by more than any stated margin, and it's otherwise too close to tell if one is within that margin. Signs are counted likewise. A percentage is null where the mean size is within the margin. Agreement between methods doesn't show that they're right.", "quantities": [{"quantity": "barrier for hopping, in the easiest direction, in eV", "methods_and_checks": [{"for": ["none"], "about": "Plane-wave PAW in the DFT code. Sites and paths were searched on a learned potential that was corrected to each member's first method, and were converged in every semilocal one, while any hybrid's values are single points. A barrier for hopping is the highest saddle on the lowest route that was found from the adatom's lowest site to a copy of it, less that site's energy. On flat faces, mostly of metals, r²SCAN+rVV10's barriers have a median error of 26% against 87 measurements, which misses our mark of 20%."}, {"for": ["Mg", "Al", "Si", "Ti", "Cr", "Mn", "Co", "Ni", "Cu", "Zn", "Ga", "Ge", "Zr", "Ru", "Pd", "Ag", "In", "Sn", "Ta", "W", "Ir", "Pt", "Au", "Pb"], "about": "Plane-wave PAW in the DFT code. Sites and paths were searched on a learned potential that was corrected to each member's first method, and were converged in every semilocal one, while any hybrid's values are single points. A barrier for hopping is the highest saddle on the lowest route that was found from the adatom's lowest site to a copy of it, less that site's energy. On flat faces, mostly of metals, r²SCAN+rVV10's barriers have a median error of 26% against 87 measurements, which misses our mark of 20%. No strained, capped, alloyed or partly covered metal was among them."}], "members": [{"member": "none", "r²SCAN+rVV10": 0.585, "PBEsol": 0.595, "RPBE": 0.559}, {"member": "Mg", "r²SCAN+rVV10": 1.764, "PBEsol": 1.939, "RPBE": 1.745}, {"member": "Al", "r²SCAN+rVV10": 1.259, "PBEsol": 1.379, "RPBE": 1.254}, {"member": "Si", "r²SCAN+rVV10": 0.91, "PBEsol": 0.88, "RPBE": 0.813}, {"member": "Ti", "r²SCAN+rVV10": 1.142, "PBEsol": 1.136, "RPBE": 1.106}, {"member": "Cr", "PBEsol": 1.151, "r²SCAN+rVV10": 0.823, "RPBE": 0.96}, {"member": "Mn", "PBEsol": 1.106, "r²SCAN+rVV10": 0.399, "RPBE": 0.698}, {"member": "Co", "PBEsol": 1.204, "r²SCAN+rVV10": 0.791, "RPBE": 0.893}, {"member": "Ni", "note": "Its own record lists a doubt.", "r²SCAN+rVV10": 1.051, "PBEsol": 1.054, "RPBE": 0.871}, {"member": "Cu", "r²SCAN+rVV10": 0.897, "PBEsol": 0.955, "RPBE": 0.999}, {"member": "Zn", "r²SCAN+rVV10": 1.32, "PBEsol": 1.439, "RPBE": 1.425}, {"member": "Ga", "r²SCAN+rVV10": 1.252, "PBEsol": 1.298, "RPBE": 1.252}, {"member": "Ge", "r²SCAN+rVV10": 0.854, "PBEsol": 0.896, "RPBE": 0.849}, {"member": "Zr", "r²SCAN+rVV10": 1.87, "PBEsol": 1.829, "RPBE": 1.736}, {"member": "Ru", "r²SCAN+rVV10": 0.918, "PBEsol": 0.965, "RPBE": 0.841}, {"member": "Pd", "r²SCAN+rVV10": 1.152, "PBEsol": 1.199, "RPBE": 1.201}, {"member": "Ag", "r²SCAN+rVV10": 1.565, "PBEsol": 1.789, "RPBE": 1.594}, {"member": "In", "r²SCAN+rVV10": 1.692, "PBEsol": 1.841, "RPBE": 1.695}, {"member": "Sn", "r²SCAN+rVV10": 1.534, "PBEsol": 1.644, "RPBE": 1.51}, {"member": "Ta", "r²SCAN+rVV10": 1.115, "PBEsol": 1.132, "RPBE": 1.065}, {"member": "W", "r²SCAN+rVV10": 0.661, "PBEsol": 0.67, "RPBE": 0.628}, {"member": "Ir", "r²SCAN+rVV10": 1.102, "PBEsol": 1.118, "RPBE": 1.017}, {"member": "Pt", "r²SCAN+rVV10": 0.975, "PBEsol": 1.045, "RPBE": 0.962}, {"member": "Au", "note": "Its own record lists a doubt, and the adatom is only metastable on the surface. A rearranged structure has an adsorption energy of -6.51 eV in r²SCAN+rVV10.", "r²SCAN+rVV10": 1.406, "PBEsol": 1.419, "RPBE": 1.212}, {"member": "Pb", "note": "Its own record lists a doubt, and the adatom is only metastable on the surface. A rearranged structure has an adsorption energy of -6.15 eV in r²SCAN+rVV10.", "r²SCAN+rVV10": 1.482, "PBEsol": 1.539, "RPBE": 1.401}], "agreement": {"margin": 0.02, "all methods": {"on_each_member's_sign": {"agree": 25, "disagree": 0}, "on_each_pair's_order": {"agree": 250, "disagree": 35, "too_close_to_tell": 15}}, "PBEsol against r²SCAN+rVV10": {"on_each_member's_sign": {"agree": 25, "disagree": 0}, "on_each_pair's_order": {"agree": 258, "disagree": 26, "too_close_to_tell": 16}, "mean_difference": 0.108, "mean_absolute_difference_as_percent_of_the_mean_size": 10.0, "mean_absolute_difference_in_changes_between_members_as_percent_of_their_mean_size": 35.3}, "RPBE against r²SCAN+rVV10": {"on_each_member's_sign": {"agree": 25, "disagree": 0}, "on_each_pair's_order": {"agree": 271, "disagree": 19, "too_close_to_tell": 10}, "mean_difference": -0.00932, "mean_absolute_difference_as_percent_of_the_mean_size": 6.6, "mean_absolute_difference_in_changes_between_members_as_percent_of_their_mean_size": 26.2}}}, {"quantity": "adsorption energy, in eV", "methods_and_checks": ["Plane-wave PAW in the DFT code. Sites and paths were searched on a learned potential that was corrected to each member's first method, and were converged in every semilocal one, while any hybrid's values are single points. An adsorption energy is from the clean slab and the free atom, and is negative where the atom binds. Against 26 measured adsorption energies of metal atoms, nearly all on metals, r²SCAN+rVV10's median error is 26% (0.53 eV; always guessing the measured median gives 15%), and it binds too strongly in 21. That misses our mark of 10%."], "members": [{"member": "none", "r²SCAN+rVV10": -4.819, "PBEsol": -5.888, "RPBE": -4.673}, {"member": "Mg", "r²SCAN+rVV10": -4.949, "PBEsol": -6.015, "RPBE": -4.809}, {"member": "Al", "r²SCAN+rVV10": -4.562, "PBEsol": -5.683, "RPBE": -4.46}, {"member": "Si", "r²SCAN+rVV10": -4.439, "PBEsol": -5.543, "RPBE": -4.319}, {"member": "Ti", "r²SCAN+rVV10": -4.819, "PBEsol": -5.873, "RPBE": -4.684}, {"member": "Cr", "PBEsol": -6.279, "r²SCAN+rVV10": -4.873, "RPBE": -4.926}, {"member": "Mn", "PBEsol": -6.204, "r²SCAN+rVV10": -4.452, "RPBE": -4.644}, {"member": "Co", "PBEsol": -6.252, "r²SCAN+rVV10": -4.859, "RPBE": -4.79}, {"member": "Ni", "note": "Its own record lists a doubt.", "r²SCAN+rVV10": -5.012, "PBEsol": -6.093, "RPBE": -4.74}, {"member": "Cu", "r²SCAN+rVV10": -4.694, "PBEsol": -5.801, "RPBE": -4.583}, {"member": "Zn", "r²SCAN+rVV10": -4.717, "PBEsol": -5.807, "RPBE": -4.588}, {"member": "Ga", "r²SCAN+rVV10": -4.425, "PBEsol": -5.553, "RPBE": -4.326}, {"member": "Ge", "r²SCAN+rVV10": -4.059, "PBEsol": -5.205, "RPBE": -3.992}, {"member": "Zr", "r²SCAN+rVV10": -4.926, "PBEsol": -5.977, "RPBE": -4.78}, {"member": "Ru", "r²SCAN+rVV10": -4.988, "PBEsol": -6.097, "RPBE": -4.8}, {"member": "Pd", "r²SCAN+rVV10": -4.821, "PBEsol": -5.927, "RPBE": -4.658}, {"member": "Ag", "r²SCAN+rVV10": -4.845, "PBEsol": -5.947, "RPBE": -4.68}, {"member": "In", "r²SCAN+rVV10": -4.554, "PBEsol": -5.65, "RPBE": -4.427}, {"member": "Sn", "r²SCAN+rVV10": -4.056, "PBEsol": -5.192, "RPBE": -3.978}, {"member": "Sb", "note": "Its own record lists a doubt.", "r²SCAN+rVV10": -3.729, "PBEsol": -4.886, "RPBE": -3.66}, {"member": "Ta", "r²SCAN+rVV10": -4.869, "PBEsol": -5.908, "RPBE": -4.715}, {"member": "W", "r²SCAN+rVV10": -4.934, "PBEsol": -5.962, "RPBE": -4.764}, {"member": "Ir", "r²SCAN+rVV10": -5.091, "PBEsol": -6.192, "RPBE": -4.901}, {"member": "Pt", "r²SCAN+rVV10": -4.938, "PBEsol": -6.067, "RPBE": -4.755}, {"member": "Au", "note": "Its own record lists a doubt, and the adatom is only metastable on the surface. A rearranged structure has an adsorption energy of -6.51 eV in r²SCAN+rVV10.", "r²SCAN+rVV10": -4.84, "PBEsol": -5.948, "RPBE": -4.668}, {"member": "Pb", "note": "Its own record lists a doubt, and the adatom is only metastable on the surface. A rearranged structure has an adsorption energy of -6.15 eV in r²SCAN+rVV10.", "r²SCAN+rVV10": -4.009, "PBEsol": -5.158, "RPBE": -3.952}, {"member": "Bi", "note": "Its own record lists a doubt, and the adatom is only metastable on the surface. A rearranged structure has an adsorption energy of -6.82 eV in r²SCAN+rVV10.", "r²SCAN+rVV10": -3.694, "PBEsol": -4.779, "RPBE": -3.62}], "agreement": {"margin": 0.02, "all methods": {"on_each_member's_sign": {"agree": 27, "disagree": 0}, "on_each_pair's_order": {"agree": 282, "disagree": 39, "too_close_to_tell": 30}}, "PBEsol against r²SCAN+rVV10": {"on_each_member's_sign": {"agree": 27, "disagree": 0}, "on_each_pair's_order": {"agree": 292, "disagree": 32, "too_close_to_tell": 27}, "mean_difference": -1.14, "mean_absolute_difference_as_percent_of_the_mean_size": 24.7, "mean_absolute_difference_in_changes_between_members_as_percent_of_their_mean_size": 28.1}, "RPBE against r²SCAN+rVV10": {"on_each_member's_sign": {"agree": 27, "disagree": 0}, "on_each_pair's_order": {"agree": 302, "disagree": 18, "too_close_to_tell": 31}, "mean_difference": 0.114, "mean_absolute_difference_as_percent_of_the_mean_size": 2.9, "mean_absolute_difference_in_changes_between_members_as_percent_of_their_mean_size": 20.1}}}, {"quantity": "barrier for exchange with a surface atom, in eV", "methods_and_checks": ["Plane-wave PAW in the DFT code. Sites and paths were searched on a learned potential that was corrected to each member's first method, and were converged in every semilocal one, while any hybrid's values are single points. In an exchange the adatom takes a surface atom's place, and that atom becomes the adatom. On flat faces, mostly of metals, r²SCAN+rVV10's barriers have a median error of 26% against 87 measurements, which misses our mark of 20%. No strained, capped, alloyed or partly covered metal was among them."], "members": [{"member": "Mg", "r²SCAN+rVV10": 1.922, "PBEsol": 1.861, "RPBE": 1.777}, {"member": "Si", "r²SCAN+rVV10": 0.853, "PBEsol": 0.818, "RPBE": 0.758}, {"member": "Cr", "PBEsol": 1.605, "r²SCAN+rVV10": 2.058, "RPBE": 1.833}, {"member": "Mn", "PBEsol": 1.282, "r²SCAN+rVV10": 2.112, "RPBE": 1.666}, {"member": "Co", "PBEsol": 0.811, "r²SCAN+rVV10": 1.307, "RPBE": 1.02}, {"member": "Ni", "note": "Its own record lists a doubt.", "r²SCAN+rVV10": 1.087, "PBEsol": 1.091, "RPBE": 1.149}, {"member": "Cu", "r²SCAN+rVV10": 1.13, "PBEsol": 0.999, "RPBE": 1.012}, {"member": "Zn", "r²SCAN+rVV10": 1.202, "PBEsol": 1.078, "RPBE": 1.079}, {"member": "Ga", "r²SCAN+rVV10": 1.139, "PBEsol": 1.036, "RPBE": 1.06}, {"member": "Pd", "r²SCAN+rVV10": 1.053, "PBEsol": 1.006, "RPBE": 0.909}, {"member": "Ag", "r²SCAN+rVV10": 1.478, "PBEsol": 1.535, "RPBE": 1.157}, {"member": "In", "r²SCAN+rVV10": 2.243, "PBEsol": 2.174, "RPBE": 1.923}, {"member": "Sn", "r²SCAN+rVV10": 2.107, "PBEsol": 2.106, "RPBE": 1.857}, {"member": "Sb", "note": "Its own record lists a doubt.", "r²SCAN+rVV10": 0.379, "PBEsol": 0.445, "RPBE": 0.304}, {"member": "Ir", "r²SCAN+rVV10": 1.795, "PBEsol": 1.661, "RPBE": 1.522}, {"member": "Pt", "r²SCAN+rVV10": 1.144, "PBEsol": 1.109, "RPBE": 0.935}, {"member": "Au", "note": "Its own record lists a doubt, and the adatom is only metastable on the surface. A rearranged structure has an adsorption energy of -6.51 eV in r²SCAN+rVV10.", "r²SCAN+rVV10": 0.957, "PBEsol": 0.947}, {"member": "Pb", "note": "Its own record lists a doubt, and the adatom is only metastable on the surface. A rearranged structure has an adsorption energy of -6.15 eV in r²SCAN+rVV10.", "r²SCAN+rVV10": 1.638, "PBEsol": 1.68, "RPBE": 1.417}], "agreement": {"margin": 0.02, "all methods": {"on_each_member's_sign": {"agree": 18, "disagree": 0}, "on_each_pair's_order": {"agree": 124, "disagree": 22, "too_close_to_tell": 7}}, "PBEsol against r²SCAN+rVV10": {"on_each_member's_sign": {"agree": 18, "disagree": 0}, "on_each_pair's_order": {"agree": 126, "disagree": 18, "too_close_to_tell": 9}, "mean_difference": -0.131, "mean_absolute_difference_as_percent_of_the_mean_size": 10.5, "mean_absolute_difference_in_changes_between_members_as_percent_of_their_mean_size": 36.7}, "RPBE against r²SCAN+rVV10": {"on_each_member's_sign": {"agree": 17, "disagree": 0}, "on_each_pair's_order": {"agree": 120, "disagree": 9, "too_close_to_tell": 7}, "mean_difference": -0.192, "mean_absolute_difference_as_percent_of_the_mean_size": 13.8, "mean_absolute_difference_in_changes_between_members_as_percent_of_their_mean_size": 22.8}}}]}